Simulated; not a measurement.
{"formula": "RhPdAl4", "space_group": "C2/m", "property": "relaxed structure and formation energy", "method": {"name": "r²SCAN", "program": "dft", "known_error": "On alloys and other crystals with few anions or none in our tests, it missed measured formation enthalpies by 0.05 eV per atom and volumes by 1.5% on average. Its competing phases and elements may have used any of our builds. Put on one zero, their energies agreed within 0.13 meV per atom in nine of ten, but about one magnetic run in fifty ended in another state."}, "notes": ["A learned potential took the relaxation's first steps, and DFT finished it. No distortion of lower symmetry was looked for, except any that an order of spins or orbitals brings, so the crystal may be unstable against one.", "The hull is built from a list of measured and predicted phases of these elements, in the same method. Most of those were relaxed by a learned potential and then loosely by DFT, which in a few left the potential's cell as it was.", "In our tests the cohesive energies of 22 transition metals missed by 0.4 eV per atom on average, and a compound carries its elements' errors in proportion.", "The states at the Fermi level are averaged over about 0.1 eV.", "A label such as Al1 counts that element's sites, in the structure's order.", "The formation energy is relative to fcc Rh, fcc Pd (ferromagnetic in r²SCAN, unlike the real metal; the moments lower that metal by about 10 meV per Pd atom) and fcc Al.", "Our list of phases has no other structure of this formula, so none was compared."], "values": {"formation_energy_eV_per_atom": -0.727, "energy_above_hull_meV_per_atom": 73, "cohesive_energy_eV_per_atom": 4.71, "band_gap_eV": 0.0, "states_at_fermi_level_per_eV_per_atom": 0.16, "unenhanced_sommerfeld_coefficient_mJ_per_K2_per_mol_of_atoms": 0.39, "density_g_per_cm3": 6.13, "volume_Å3_per_atom": 14.32, "magnetic_order": "none", "dimensions_of_bonding": 3, "is_polar": false, "nearest_neighbours_Å": {"Rh–Al": 2.62, "Pd–Al": 2.67}, "neighbours": {"Rh": "10 Al (4 at 2.62, 4 at 2.63 and 2 at 2.79 Å) and 2 Rh at 3.07 Å", "Pd": "10 Al (8 at 2.67 and 2 at 2.78 Å) and 2 Pd at 3.07 Å", "Al1": "3 Rh (2 at 2.62 and 1 at 2.79 Å), 7 Al (5 at 2.64 to 2.72 and 2 at 3.07 Å) and 2 Pd at 2.67 Å", "Al2": "2 Rh at 2.63 Å, 7 Al at 2.64 to 3.07 Å and 3 Pd (2 at 2.67 and 1 at 2.78 Å)"}, "shortest_distances_of_other_pairs_Å": {"Rh–Pd": 3.41}, "lowest_mixture_of_other_formulas": [{"formula": "Rh2Al5", "space_group": "P6_3/mmc", "share_of_atoms": 0.583, "formation_energy_eV_per_atom": -0.797, "structure_is_from": "the Materials Project"}, {"formula": "Pd2Al3", "space_group": "P-3m1", "share_of_atoms": 0.417, "formation_energy_eV_per_atom": -0.804, "structure_is_from": "the Materials Project"}], "energy_above_that_mixture_meV_per_atom": 73}, "structure": {"cell": {"a": 8.893, "b": 3.067, "c": 6.821, "beta": 112.51}, "sites": [["Rh", "2a", 0, 0, 0], ["Pd", "2c", 0, 0, 0.5], ["Al", "4i", 0.3398, 0, 0.1649], ["Al", "4i", 0.3384, 0, 0.6742]], "relaxed_in": "r²SCAN", "before_relaxation": {"source": "a calculated one from the Alexandria database", "space_group": "C2/m", "cell": {"a": 8.895, "b": 3.209, "c": 6.654, "beta": 111.84}, "sites": [["Rh", "2a", 0, 0, 0], ["Pd", "2c", 0, 0, 0.5], ["Al", "4i", 0.3393, 0, 0.1648], ["Al", "4i", 0.3389, 0, 0.6743]]}}, "notes_on_the_results": {"notes": ["No lower state came from starting with parallel spins."]}, "run_times": {"relaxation_and_ground_state": ["The learned potential PET-MAD, first guess at the structure, which DFT may not use (6 atoms): 22 s on 4 vCPUs (AMD EPYC).", "r²SCAN single point, 5 runs (6 atoms): from 9 s (120 k-points, spin-polarised) to 19 s (972 k-points) on 4 vCPUs (AMD EPYC), summing to 62 s.", "r²SCAN relaxation (6 atoms, 480 k-points, 6 steps): 10 s on 16 vCPUs (AMD EPYC).", "r²SCAN single point with band energies (6 atoms, 540 k-points, bands at 614 k-points): 7 s on 16 vCPUs (AMD EPYC).", "Together these used 10 vCPU-minutes."]}}